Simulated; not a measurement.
{"fragment": "I", "formula": "I", "covered_by": "hfac*, 3 in the cell, or 1.9 a nm²", "abbreviations": {"hfac": "hexafluoroacetylacetonate, C5HO2F6"}, "face": "Ir(111)", "about": "Part of a network of reactions for the thermal atomic layer deposition of Ir on itself. The slab was cut from the crystal at rev-vdW-DF2's lattice (a = 3.859 Å), and is 11.1 Å thick, with its lowest 67% of atoms held. In rev-vdW-DF2's tests of this slab with Cl, CO and an adatom, a finer k-mesh than the energies' moved an energy of adsorption by up to 0.02 eV (1.0%), a wider cell (where the site was the same) by 0.05 eV (2.3%), and more held layers by 0.06 eV (2.9%), where the percentages are of those energies' mean size.", "method": "Plane-wave PAW DFT in our DFT code. rev-vdW-DF2 made the structures and vibrations, from starts that learned potentials proposed, and r²SCAN+rVV10, optB88-vdW and RPBE are single points on those structures. optB88-vdW is close kin to rev-vdW-DF2, so their agreement shows little. RPBE has no dispersion, so it binds large fragments too weakly, to the slab and to each other. A star marks what is adsorbed. Energies are electronic, with no zero-point energy unless they say so. PET-MAD ran with D3 dispersion. The slab is Ir150, with its lowest 100 atoms held, in a cell of 1.61 nm² by 30 Å, with a dipole correction. Its k-mesh is 2×2 shifted for structures and 3×3 shifted for energies, which are extrapolated from a Gaussian smearing of 0.2 eV. Each energy had a search for lower electronic states. rev-vdW-DF2's also tested for a magnet, and the other methods have spin only where it found one. In a bond or a structure the slab's atoms are marked (s) and the layer's (l), and z is from the slab's highest atom under the layer alone. Atoms count as bonded within 1.22 times the sum of their covalent radii plus 0.1 Å, and hollows of different stacking aren't told apart. Wavenumbers are with the slab held still, so by the reduced mass the stretch of a bond to one of its atoms is too low, by up to about half where that atom is much the lighter. The layer is held still too, so the stretch of a heavy atom's bond to one of its light atoms can be several times too low. The layer's copies are spectators, and whatever the equation names is added to them. Every structure has that same count, which stay whole on the slab but are arranged anew, and its energy is taken against the layer alone, as its own search arranged it, which needn't be the lowest way. What is added can squeeze the spectators into the rest of a small cell, which can cost more than on a wide face at this coverage. Only a metal atom that is added, bare or in a complex, may bond to spectators, and not if one of its ligands is their like. Any other bond to one counts as another species, and so as another step. Whether such a layer would form, or last at a process's temperature, isn't tested here.", "the_layer_alone_in_rev-vdW-DF2": {"copies_by_their_bonds": {"C to 1 Ir (×2); O to 1 Ir (×2)": 3}}, "known_errors": ["Against 9 binding energies of H, O and small molecules on Ru, Rh and Ir, derived from measurements, the mean absolute error was 0.33 eV (29% of the mean size) in rev-vdW-DF2, 0.49 (43%) in r²SCAN+rVV10, 0.33 (29%) in optB88-vdW and 0.29 (25%) in RPBE. In rev-vdW-DF2, all of them were too strong. RPBE's error is mostly that of NH₃ and two alkanes, which it binds too weakly or not at all. In rev-vdW-DF2, 7 differences between them of over 0.2 eV (0.61 on average) were 25% off, and 100% had the right sign. So rev-vdW-DF2 missed our pass mark (0.2 eV and 25%, with differences under 50% off and 85% right in sign). Trends between faces are barely tested. No measured case had a halogen, a precursor or a large ligand, or was on Mo or a compound.", "That check is of clean faces. Among spectators only two values were checked, water's binding among O on Ru and CO's barrier to burning among O on Rh (with 0.44 of a layer, against the measured 0.5), and the mean absolute error was 0.18 eV (20% of the mean size) in rev-vdW-DF2, 0.33 (37%) in r²SCAN+rVV10, 0.18 (21%) in optB88-vdW and 0.27 (30%) in RPBE. These are too few for a pass.", "A lower arrangement may exist. A fragment that is no step's reactant has seldom had such a start.", "Of 161 random states and tops on covered faces, a search twice as long from another seed found one lower by over 0.1 eV for 29 (18%), by 1.12 eV at most, and only a higher one for 25. It found one for 1 of the 2 that had none.", "In 14 random cases with no spin in the narrower cells, VASP's r²SCAN+rVV10 gave the saddles' heights over their two ends within 0.008 eV of this program's on average (1.0% of their mean size), and 0.04 eV at worst."], "search": "The learned potential PET-MAD relaxed 73 starts, and then 32 changes to the lowest. Another learned potential relaxed the lowest again. DFT relaxed 3 of the proposed structures.", "reaction": "I(g) → I*", "its_energy_eV": {"covered": {"rev-vdW-DF2": -3.03, "r²SCAN+rVV10": -3.29, "optB88-vdW": -2.99, "RPBE": -2.05, "range": "1.24 eV, 44% of their mean size (0.30 eV without RPBE)", "signs": "agree"}, "clean": {"rev-vdW-DF2": -3.13, "r²SCAN+rVV10": -3.35, "optB88-vdW": -3.02, "RPBE": -2.37}}, "rise_from_the_clean_face_eV": {"rev-vdW-DF2": 0.1, "r²SCAN+rVV10": 0.06, "optB88-vdW": 0.03, "RPBE": 0.32, "range": "0.29 eV, 227% of their mean size (0.07 eV without RPBE)", "signs": "too near zero to tell"}, "in_rev-vdW-DF2": {"bonded": "I to 3 Ir", "bonded_on_the_clean_face": "I to 3 Ir", "bonds_to_the_slab_Å": {"I1–Ir(s)": [2.7, 2.72, 2.74]}, "bader_charge_e": 0.14, "work_function_eV": {"the_layer_alone": 6.14, "with_it": 5.82}, "wavenumbers_cm-1": "68 74 131", "to_the_nearest_spectators_Å": ["I1–F(l) 3.49", "I1–F(l) 3.52", "I1–F(l) 4.18"], "structure_Å": "I1 0.00 0.00 2.10; Ir(s) -0.04 -1.62 -0.09; Ir(s) -1.44 0.81 -0.10; Ir(s) 1.38 0.81 -0.08; F(l) -1.95 -2.21 3.95; F(l) -2.81 1.91 3.01; F(l) 1.71 -3.55 3.52"}, "notes": ["Some of the clean face's values are from a cell of another width."], "run_times": ["a search for a fragment's layers with the learned potential PET-MAD (234 atoms): 5,997 s on 16 vCPUs (AMD EPYC).", "anneals by molecular dynamics, and relaxations with a learned potential, and not DFT (192 atoms): 169 s on one shared H100.", "relaxations with a learned potential, and not DFT, 2 runs (192 to 193 atoms): 2 to 3 s each on one shared H100.", "rev-vdW-DF2 relaxation of a slab in our DFT code, 7 runs (192 to 193 atoms): 435 to 1,438 s each on 16 vCPUs (AMD EPYC, Intel Xeon).", "a run of our DFT code that needed more memory, 3 runs (192 to 193 atoms): 393 to 481 s each on 16 vCPUs (AMD EPYC).", "a run of our DFT code that needed more memory (192 atoms): 1,212 s on 32 vCPUs (AMD EPYC).", "rev-vdW-DF2 single point on a slab in our DFT code, with a search for lower electronic states (192 atoms): 1,584 s on 60 vCPUs (Intel Xeon).", "a search for a fragment's poses with the learned potential PET-MAD (151 atoms): 91 s on 16 vCPUs (Intel Xeon).", "a search for a fragment's poses among spectators with the learned potential PET-MAD (193 atoms): 1,111 s on 16 vCPUs (Intel Xeon).", "rev-vdW-DF2 single point on a slab in our DFT code, with a search for lower electronic states, 2 runs (192 to 193 atoms): 1,077 to 1,171 s each on 32 vCPUs (AMD EPYC).", "r²SCAN+rVV10 single point on a slab in our DFT code, with a search for lower electronic states, 2 runs (192 to 193 atoms): 732 to 1,039 s each on 16 vCPUs (AMD EPYC).", "optB88-vdW single point on a slab in our DFT code, with a search for lower electronic states, 2 runs (192 to 193 atoms): 326 to 357 s each on 16 vCPUs (AMD EPYC).", "RPBE single point on a slab in our DFT code, with a search for lower electronic states, 2 runs (192 to 193 atoms): 304 to 350 s each on 16 vCPUs (AMD EPYC, Intel Xeon).", "rev-vdW-DF2 single point on a slab in our DFT code, with a search for lower electronic states (192 atoms): 203 s on 16 vCPUs (AMD EPYC).", "rev-vdW-DF2 force constants of an adsorbate by finite differences in our DFT code (193 atoms): 366 s on 16 vCPUs (AMD EPYC)."]}